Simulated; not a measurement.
{"formula": "MgCu2", "space_group": "Fd-3m", "property": "relaxed structure and formation energy", "method": {"name": "r²SCAN", "program": "dft", "known_error": "On alloys and other crystals with few anions or none in our tests, it missed measured formation enthalpies by 0.05 eV per atom and volumes by 1.5% on average."}, "notes": ["A learned potential took the relaxation's first steps, and DFT finished it. No distortion of lower symmetry was looked for, except any that an order of spins or orbitals brings, so the crystal may be unstable against one.", "The hull is built from a list of measured and predicted phases of these elements, in the same method. Most of those were relaxed by a learned potential and then loosely by DFT, which in a few left the potential's cell as it was.", "In our tests the cohesive energies of 22 transition metals missed by 0.4 eV per atom on average, and a compound carries its elements' errors in proportion.", "The states at the Fermi level are averaged over about 0.1 eV.", "The formation energy is relative to hcp Mg and fcc Cu."], "values": {"formation_energy_eV_per_atom": -0.126, "energy_above_hull_meV_per_atom": 0, "cohesive_energy_eV_per_atom": 3.29, "band_gap_eV": 0.0, "states_at_fermi_level_per_eV_per_atom": 0.39, "unenhanced_sommerfeld_coefficient_mJ_per_K2_per_mol_of_atoms": 0.93, "density_g_per_cm3": 5.97, "volume_Å3_per_atom": 14.03, "magnetic_order": "none", "dimensions_of_bonding": 3, "is_polar": false, "nearest_neighbours_Å": {"Cu–Cu": 2.46, "Mg–Cu": 2.88}, "neighbours": {"Mg": "12 Cu at 2.88 Å and 4 Mg at 3.01 Å", "Cu": "6 Cu at 2.46 Å and 6 Mg at 2.88 Å [icosahedron]"}, "lowest_mixture_of_other_formulas": [{"formula": "Mg6Cu7", "space_group": "R-3m", "share_of_atoms": 0.722, "formation_energy_eV_per_atom": -0.098, "structure_is_from": "Alexandria"}, {"formula": "Cu", "share_of_atoms": 0.278}], "energy_above_that_mixture_meV_per_atom": -56}, "measured": ["Measured at an unlisted temperature: a = 7.021 Å (Zeitschrift für Metallkunde 43, 396, 1952; COD 1524810). The relaxed volume is 2.7% smaller.", "The measured enthalpy of formation is −0.12 eV per atom, by solution calorimetry in liquid aluminium, taken here to be of the form with space group Fd-3m (Gozdur et al., Journal of Magnesium and Alloys, 2025).", "The measured melting point is 1070 K (quoted by Souptel et al., arXiv:cond-mat/0208300, 2002).", "The measured Sommerfeld coefficient is 3.12 mJ/K² per mole of formula units, from the heat capacity (quoted by Hungsberg, thesis, 1970).", "A measured enthalpy of formation is usually for about 298 K, and from the elements in their standard states. It includes zero-point motion and the heat that the compound and its elements take up from 0 K, which a calculated formation energy leaves out.", "Measured: Sommerfeld coefficient 1.04 mJ/(K² mol of atoms) (from the heat capacity).", "Measured: band gap 0 eV (metallic, no gap).", "Measured: density 5.7924 g/cm³ (single crystal, 200 K).", "Measured: density 5.76 g/cm³ (single crystal, 298 K).", "Measured: formation enthalpy -34.79 kJ/mol (powder, solution calorimetry in liquid aluminium).", "Measured: formation enthalpy -33.55 kJ/mol (298 K).", "Measured: formation enthalpy -38.09 kJ/mol (calorimetry).", "Measured: volume 14.42 Å³/atom (diffraction)."], "structure": {"origin_choice": 2, "cell": {"a": 6.957}, "sites": [["Mg", "8a", 0.125, 0.125, 0.125], ["Cu", "16d", 0.5, 0.5, 0.5]], "relaxed_in": "r²SCAN", "before_relaxation": {"source": "a measured one from the Crystallography Open Database", "space_group": "Fd-3m", "origin_choice": 2, "cell": {"a": 7.021}, "sites": [["Mg", "8a", 0.125, 0.125, 0.125], ["Cu", "16d", 0.5, 0.5, 0.5]]}}, "notes_on_the_results": {"notes": ["Learned potentials relaxed some other structures of this formula and put them higher, and DFT didn't calculate them. The nearest are in space groups Immm and Cmcm, and are estimated to lie about 100 and 105 meV per atom higher.", "The relaxed crystal is itself among the listed phases, one from the Materials Project, and the Materials Project or the COD lists a sample in its space group.", "No lower state came from starting with parallel spins."]}, "run_times": {"relaxation_and_ground_state": ["r²SCAN single point, 5 runs (6 atoms): from 2 s (7×7×7 k-mesh, light settings) to 11 s (7×7×7 k-mesh, spin-polarised, light settings) on 4 vCPUs, summing to 32 s.", "r²SCAN relaxation (6 atoms, 432 k-points, 3 steps): 13 s on 4 vCPUs (Intel Xeon Platinum 8488C).", "r²SCAN single point with band energies (6 atoms, 8×8×8 k-mesh, bands at 108 k-points): 7 s on 4 vCPUs (Intel Xeon 6975P-C).", "Together these used 3.5 vCPU-minutes."]}}